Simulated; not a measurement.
{"formula": "Co2ZnGa", "space_group": "P4/mmm", "property": "magnetic ground state among collinear orders", "method": {"name": "r²SCAN", "program": "dft", "known_error": "On metals of V to Ni other than oxides and halides in our tests, it told rightly whether a magnet has a net moment or is an antiferromagnet in 82 of 96, made strong magnets' net moments 14% too large on average, and gave moments to 13 of 22 that have no magnetic order. Its competing phases and elements may have used any of our builds. Put on one zero, their energies agreed within 0.13 meV per atom in nine of ten, but about one magnetic run in fifty ended in another state."}, "notes": ["The moments are spins alone, and a site's is that within a sphere whose radius is about 0.4 of its atom's shortest bond.", "r²SCAN puts the magnetic metals Cr, Fe and Co too low in energy beside many of their compounds, so one that has been made can seem unstable, most of all where that element is among its competing phases.", "Plain r²SCAN's moments in the antiferromagnetic metals that we tested were about right where the measured ones are large, but 1 to 2 μB too high where those are about 2 μB or less. Plain r²SCAN also gives moments, small or large, to many metals that have no magnetic order."], "caution": "Some of these results are doubtful; see the notes after them.", "values": {"magnetic_order": "antiferromagnetic", "kind_of_order_is_decided_in_this_method": true, "net_moment_μB_per_formula_unit": 0.0, "site_moments_μB": {"Co": [1.16, -1.16]}, "list_of_orders": [{"order": "the ground state's order (spins opposed in all of the Co–Co pairs at 2.76 Å, all at 2.87 Å and half at 2.90 Å)", "energy_meV_per_magnetic_atom": -38}, {"order": "spins opposed in none of the Co–Co pairs at 2.76 Å, all at 2.87 Å and all at 2.90 Å", "energy_meV_per_magnetic_atom": -28}, {"order": "spins opposed in none of the Co–Co pairs at 2.76 Å, none at 2.87 Å and all at 2.90 Å", "energy_meV_per_magnetic_atom": -13.6}, {"order": "spins opposed in all of the Co–Co pairs at 2.76 Å, none at 2.87 Å and all at 2.90 Å (0.8 μB on Co)", "energy_meV_per_magnetic_atom": -11.9}, {"order": "no moments", "energy_meV_per_magnetic_atom": 0}]}, "structure": {"cell": {"a": 2.896, "c": 5.623}, "sites": [["Co", "2g", 0, 0, 0.2548], ["Zn", "1c", 0.5, 0.5, 0], ["Ga", "1d", 0.5, 0.5, 0.5]], "relaxed_in": "r²SCAN", "starting_structure": "a calculated one from the Open Quantum Materials Database"}, "ground_state": {"method": "r²SCAN", "program": "dft", "energy_above_hull_meV_per_atom": 62}, "notes_on_the_results": {"notes": ["By their coarse meshes of k-points, the list's energies can be several meV off.", "Another structure of this formula, one from the Materials Project in space group I4/mmm, lies 13 meV per atom below the crystal.", "Spins are opposed in all of the Co–Co pairs at 2.76 Å and in all at 2.87 Å. The spins form alternating (102) layers, 2.0 Å apart.", "This is the lowest state found from 21 collinear starts. The list's distances and energies, per Co, are from rougher runs with fewer k-points, on one structure close to the final one. With the two compared states relaxed and with the full k-points, this state lies 30 meV per Co below the state without moments. The list leaves out further states, from −6.5 up.", "In its magnetic order, a distortion strains the crystal by up to 3.0%, which is averaged out in the structure that is given."]}}